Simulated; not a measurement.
{"formula": "LaGaO3", "space_group": "Pm-3m", "property": "phonon spectrum", "method": {"name": "harmonic phonons by finite displacements in r²SCAN", "program": "Our DFT code for the forces and phonopy 4.13 for the interpolation, with our own scripts for the force constants and sums", "known_error": "In our tests of r²SCAN, 11 of 136 crystals with a measured structure had an imaginary mode, and in 7 crystals whose lowest mode was at 20i to 73i cm⁻¹, VASP's lay within 9 cm⁻¹ of it."}, "notes": ["The force constants are from frozen waves at 20 distinct wavevectors, on a superlattice that is at least 23 Å across.", "The LO–TO splitting is from Born charges and ε∞ found by perturbation theory in our DFT code with r²SCAN.", "The optical frequencies at Γ are without the shift of the longitudinal modes.", "The zone's boundary is listed only where a wave doubles the cell.", "The dispersion's lines are in the reciprocal axes of the conventional cell, and run from Γ up to the wave that doubles the primitive cell. A point with * is interpolated, which is least sure for the lowest branches, and can make a real mode imaginary. At ζ = 0 the longitudinal modes have their shift for that direction.", "A negative frequency is an imaginary one.", "The remaining notes are on the crystal's structure and ground state.", "The gap in r²SCAN is typically 20 to 30% too narrow, by our tests."], "caution": "Some of these results are doubtful; see the notes after them.", "structure": {"cell": {"a": 3.878}, "sites": [["La", "1a", 0, 0, 0], ["Ga", "1b", 0.5, 0.5, 0.5], ["O", "3c", 0, 0.5, 0.5]], "relaxed_in": "r²SCAN", "starting_structure": "a calculated one from the Materials Project"}, "values": {"has_imaginary_modes": true, "most_imaginary_frequency_cm-1": -202, "most_imaginary_at": "R", "highest_frequency_cm-1": 799, "optical_frequencies_at_gamma_cm-1": [83, 83, 83, 207, 207, 207, 269, 269, 269, 655, 655, 655], "highest_longitudinal_frequency_at_gamma_cm-1": 716, "frequencies_at_zone_boundary_cm-1": {"R": [-202, -202, -202, 103, 103, 103, 315, 315, 315, 400, 400, 400, 481, 481, 799], "M": [-161, 66, 87, 87, 209, 242, 242, 290, 290, 369, 369, 464, 486, 649, 759], "X": [65, 65, 152, 152, 186, 260, 260, 263, 270, 270, 273, 483, 653, 653, 695]}, "dispersion_cm-1": {"(ζ, 0, 0)": {"ζ = 0": [0, 0, 0, 83, 83, 185, 207, 207, 207, 269, 269, 480, 655, 655, 716], "ζ = 1/8*": [38, 38, 72, 94, 94, 198, 214, 214, 218, 270, 270, 480, 655, 655, 714], "ζ = 1/4*": [57, 57, 122, 122, 132, 226, 233, 233, 244, 271, 271, 481, 654, 654, 707], "ζ = 3/8*": [63, 63, 144, 144, 171, 251, 251, 253, 265, 271, 271, 482, 653, 653, 699], "ζ = 1/2": [65, 65, 152, 152, 186, 260, 260, 263, 270, 270, 273, 483, 653, 653, 695]}, "(ζ, ζ, 0)": {"ζ = 0": [0, 0, 0, 83, 83, 185, 207, 207, 207, 269, 269, 480, 655, 655, 716], "ζ = 1/8*": [49, 51, 96, 97, 107, 190, 199, 222, 246, 270, 281, 481, 638, 655, 725], "ζ = 1/4*": [63, 76, 91, 129, 160, 191, 219, 253, 275, 310, 317, 476, 590, 653, 741], "ζ = 3/8*": [-110, 66, 85, 108, 197, 222, 243, 280, 284, 353, 353, 469, 523, 650, 754], "ζ = 1/2": [-161, 66, 87, 87, 209, 242, 242, 290, 290, 369, 369, 464, 486, 649, 759]}, "(ζ, ζ, ζ)": {"ζ = 0": [0, 0, 0, 83, 83, 185, 207, 207, 207, 269, 269, 480, 655, 655, 716], "ζ = 1/8*": [57, 57, 104, 104, 113, 180, 186, 246, 246, 286, 286, 480, 638, 638, 735], "ζ = 1/4*": [72, 81, 81, 103, 103, 116, 251, 278, 278, 346, 346, 464, 586, 586, 768], "ζ = 3/8*": [-162, -130, -130, 98, 98, 102, 302, 304, 304, 388, 388, 427, 517, 517, 792], "ζ = 1/2": [-202, -202, -202, 103, 103, 103, 315, 315, 315, 400, 400, 400, 481, 481, 799]}}, "density_of_states": {"bin_width_cm-1": 40, "percent_of_modes": [0, 10, 11, 7, 6, 6, 9, 10, 5, 4, 1, 5, 3, 2, 3, 4, 3, 1, 3, 3], "percent_imaginary": 4.4}, "mean_frequency_cm-1": null, "zero_point_energy_meV_per_atom": null, "vibrational_entropy_J_per_K_mol_atoms": null, "isochoric_heat_capacity_J_per_K_mol_atoms": null}, "ground_state": {"method": "r²SCAN", "program": "our DFT code", "energy_above_hull_meV_per_atom": 40, "magnetic_order": "none"}, "notes_on_the_results": {"notes": ["There are imaginary modes at 10 of the 20 wavevectors that were calculated. The lowest calculated mode is 202i cm⁻¹ at R. It has 100% of its kinetic energy on O. O moves furthest. So the crystal would distort at 0 K, unless zero-point motion prevents it. Heat can make such a structure stable, which harmonic phonons can't show.", "The sums over the modes don't count as values, since they need every mode to be real. With every imaginary mode, which is 4.4% of all, taken as a real one of the same size, the sums over the zone give a mean frequency of 305 cm⁻¹, a zero-point energy of 56.7 meV per atom, and at 298 K an entropy of 24.6 and a heat capacity of 20.2 J/(K·mol of atoms). The lowest gap in the spectrum runs from 655 to 695 cm⁻¹.", "The remaining notes are on the crystal's structure and ground state.", "The crystal lies 40 meV per atom above another structure of this formula, a measured one (COD 1526869) in space group Pnma."]}, "run_times": {"this_property": ["Our DFT code, r²SCAN single point, 24 runs: from 6 s (5 atoms, 6×6×6 k-mesh) to 33 s (15 atoms, 72 k-points) on 4 vCPUs (AMD EPYC), summing to 7.8 min.", "Our DFT code, r²SCAN single point, 43 runs (30 atoms, 36 k-points): 14 to 25 s each on 16 vCPUs, summing to 13 min.", "Our DFT code, r²SCAN DFPT permittivity and Born charges with their ground state (5 atoms, 256 k-points, further k-points of its own for the field's response): 9 s on 4 vCPUs (AMD EPYC).", "phonopy, phonon spectrum and thermal properties from given force constants (5 atoms): 2 s on 4 vCPUs (AMD EPYC).", "phonopy, phonon density of states from given force constants (5 atoms): 9 s on 4 vCPUs (AMD EPYC).", "phonopy, phonon dispersion from given force constants (5 atoms): 2 s on 4 vCPUs (AMD EPYC).", "Together these used 3.9 vCPU-hours."]}}